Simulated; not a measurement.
{"step": "CNH* → NH* + C*", "face": "Al₃Ti(110)", "about": "Part of a network of reactions for the thermal atomic layer deposition of Al3Ti on itself. The slab was cut from the crystal at rev-vdW-DF2's lattice (a = 3.833, c = 8.610 Å), and is 8.1 Å thick, with its lowest 57% of atoms held and Al outermost. In rev-vdW-DF2 it had the lowest surface energy of 23 endings of 9 low-index faces that aren't polar, each in its smallest cell, at chemical potentials midway between those of the film's equilibria with its two neighbouring solids. In rev-vdW-DF2's tests of this slab with Cl, CO and an adatom, a finer k-mesh than the energies' moved an energy of adsorption by up to 0.03 eV (1.9%), a wider cell (where the site was the same) by 0.007 eV (0.5%), and more held layers by 0.07 eV (4.5%), where the percentages are of those energies' mean size.", "method": "Plane-wave PAW DFT in our DFT code. rev-vdW-DF2 made the structures and vibrations, from starts that learned potentials proposed, and r²SCAN+rVV10, optB88-vdW and RPBE are single points on those structures. optB88-vdW is close kin to rev-vdW-DF2, so their agreement shows little, and RPBE has no dispersion, so it binds large fragments too weakly. A star marks what is adsorbed. Each fragment is alone in its cell on a clean face, where a film that grows is crowded and rough. Energies are electronic, with no zero-point energy unless they say so. The slab is Al66Ti18, with its lowest 48 atoms held, in a cell of 1.40 nm² by 22.5 Å, with a dipole correction. Its k-mesh is 2×2 shifted for structures and 3×3 shifted for energies, which are extrapolated from a Gaussian smearing of 0.2 eV. Each energy had a search for lower electronic states. rev-vdW-DF2's also tested for a magnet, and the other methods have spin only where it found one. Wavenumbers are with the slab held still, so by the reduced mass the stretch of a bond to one of its atoms is too low, by up to about half where that atom is much the lighter. Reactants and products are each at their lowest found, and apart, from runs that aren't among those timed here. Atoms count as bonded within 1.22 times the sum of their covalent radii plus 0.1 Å, and hollows of different stacking aren't told apart.", "search": "The learned potential PET-MAD began 18 scans and 40 guesses with the bonds half made, and refined the lowest, which it also tried at 24 other places. Another learned potential climbed from 32 copies of the lowest tops. DFT tried 3 of the lowest paths, and a lower one may exist. Moves between sites and conformers are taken to be faster than the step. One calculator jumped between all these structures, which is the likely cause of any warning on its trajectory's energy.", "known_errors": ["Against 15 barriers of small molecules on Ru, Rh, Ir and NiAl, derived from measurements (three are those of functionals that match molecular beams, one of them RPBE), the mean absolute error was 0.41 eV (46% of the mean size) in rev-vdW-DF2, 0.50 (55%) in r²SCAN+rVV10, 0.35 (39%) in optB88-vdW and 0.16 (18%) in RPBE. On average rev-vdW-DF2 put the 7 from the gas 0.56 eV (77%) too low, the 5 splittings on the surface 0.29 eV (31%) too low and the 3 recombinations 0.28 eV (22%) too high. In rev-vdW-DF2, 29 differences between them of over 0.2 eV (0.87 on average) were 58% off, and 86% had the right sign. So rev-vdW-DF2 missed our pass mark (0.2 eV and 25%, with differences under 50% off and 85% right in sign). RPBE met it. Trends between faces are barely tested. No measured case had a halogen, a precursor or a large ligand, or was on Mo or a silicide.", "A random 162 steps were searched again on PET-MAD alone, about three times as hard and from another seed. In rev-vdW-DF2 its top was over 0.1 eV lower (about 14% of a typical barrier) in 24, and that much higher in 11. Only 10 of the lower ones were converged saddles that lead to the products, and those were at most 0.5 eV lower.", "As a test of the program alone, VASP made r²SCAN+rVV10 single points on the same structures for 1099 steps of smaller fragments without spin. Its barriers differed from our DFT code's by a mean 0.004 eV (0.6% of their mean size), and by at most 0.03."], "outcome": "The top is a saddle that was converged on DFT's forces, with a negative curvature along its mode. DFT relaxations from its two sides gave the structures before and after it. Those could stop at 0.05 eV/Å, so either may be a shelf and no true minimum.", "top_above_the_reactants_eV": {"rev-vdW-DF2": 0.52, "r²SCAN+rVV10": 0.56, "optB88-vdW": 0.46, "RPBE": 0.66, "range": "0.20 eV, 36% of their mean size (0.10 eV without RPBE)"}, "reaction_energy_eV": {"rev-vdW-DF2": -0.89, "r²SCAN+rVV10": -0.95, "optB88-vdW": -1.02, "RPBE": -0.69, "range": "0.33 eV, 37% of their mean size (0.13 eV without RPBE)", "signs": "agree"}, "rates": {"about": "By transition-state theory, at kT/h over the highest in free energy of the top and the two sides, with no tunnelling, diffusion or count of equivalent paths. Where two fragments meet, a constant is per site, and is to be multiplied by both coverages. The adsorbate's atoms vibrate harmonically on a rigid slab, with imaginary modes and those under 50 cm⁻¹ raised to that, which understates the entropy of what is loosely bound.", "°C": [200, 300, 400], "forward": {"rev-vdW-DF2_zero_point_change_to_the_top_eV": -0.06, "rev-vdW-DF2_prefactor_over_the_top_at_300_°C_per_s": "7.0e+12", "log10_rate_constant_per_s": {"rev-vdW-DF2": [7.9, 8.8, 9.4], "r²SCAN+rVV10": [7.4, 8.4, 9.1], "optB88-vdW": [8.6, 9.4, 9.9], "RPBE": [6.4, 7.6, 8.4], "range": [2.2, 1.8, 1.5], "range_without_RPBE": [1.2, 1.0, 0.8]}}, "backward": {"rev-vdW-DF2_zero_point_change_to_the_top_eV": -0.04, "rev-vdW-DF2_prefactor_over_the_top_at_300_°C_per_s": "8.3e+12", "log10_rate_constant_per_s": {"rev-vdW-DF2": [-1.7, 0.9, 2.7], "r²SCAN+rVV10": [-2.9, -0.1, 1.9], "optB88-vdW": [-2.5, 0.2, 2.1], "RPBE": [-1.1, 1.4, 3.1], "range": [1.8, 1.5, 1.2], "range_without_RPBE": [1.2, 1.0, 0.8]}}}, "in_rev-vdW-DF2": {"apart": {"CNH*": "C to 2 Al and 1 Ti; N to 2 Al", "C*": "C to 3 Al and 1 Ti", "NH*": "N to 2 Al and 1 Ti"}, "along_the_path": {"before": {"eV_against_the_top_on_the_structures_mesh": -0.4, "parting_C1–N2_Å": 1.4, "bonded": "C to 2 Al and 1 Ti; N to 1 Al and 1 Ti"}, "top": {"eV_against_the_top_on_the_structures_mesh": 0.0, "parting_C1–N2_Å": 1.8, "bonded": "C to 2 Al and 1 Ti; N to 2 Al and 1 Ti"}, "after": {"eV_against_the_top_on_the_structures_mesh": -1.27, "parting_C1–N2_Å": 2.9, "bonded": "C to 2 Al and 1 Ti; N to 2 Al and 1 Ti"}}, "at_the_top": {"bonds_to_the_slab_Å": {"C1–Al(s)": [1.98, 1.98], "C1–Ti(s)": [1.99], "N2–Al(s)": [1.99, 1.99], "N2–Ti(s)": [2.3]}, "own_bonds_Å": {"C1–N2": 1.8, "N2–H3": 1.02}, "bader_charge_e": -2.89, "bader_charges_e": {"C1": -1.68, "N2": -1.61, "H3": 0.4}, "work_function_eV": {"clean": 4.3, "with_it": 4.09}, "d_band_centre_of_the_bonded_atoms_when_clean_eV": 1.23, "largest_move_of_a_slab_atom_Å": 0.18, "wavenumbers_cm-1": "381i 348 380 466 499 533 565 860 3401", "structure_Å": "C1 0.00 0.00 0.52; N2 0.00 1.77 0.82; H3 0.00 1.66 1.83; Ti(s) 0.00 0.82 -1.28; Al(s) -1.45 -1.29 0.13; Al(s) 1.45 -1.29 0.13; Al(s) 1.43 2.93 0.05; Al(s) -1.43 2.93 0.05"}}, "run_times": ["a search for a fragment's poses with the learned potential PET-MAD (87 atoms): 259 s on 16 vCPUs (Intel Xeon).", "a search for a step's saddles with the learned potential PET-MAD (87 atoms): 308 s on 16 vCPUs (Intel Xeon).", "rev-vdW-DF2 search for a saddle and its ends in our DFT code, with the learned potential PET-MAD choosing the steps, 2 runs (87 atoms): 453 to 892 s each on 16 vCPUs (AMD EPYC, Intel Xeon).", "rev-vdW-DF2 relaxation of a slab in our DFT code (84 atoms): 22 s on 16 vCPUs (AMD EPYC).", "rev-vdW-DF2 single point on a slab in our DFT code, with a search for lower electronic states, 3 runs (84 to 87 atoms): 23 to 417 s each on 16 vCPUs (AMD EPYC, Intel Xeon).", "r²SCAN+rVV10 single point on a slab in our DFT code, with a search for lower electronic states, 2 runs (84 to 87 atoms): 100 to 110 s each on 16 vCPUs (AMD EPYC).", "optB88-vdW single point on a slab in our DFT code, with a search for lower electronic states, 2 runs (84 to 87 atoms): 43 to 99 s each on 16 vCPUs (AMD EPYC, Intel Xeon).", "RPBE single point on a slab in our DFT code, with a search for lower electronic states, 2 runs (84 to 87 atoms): 21 to 31 s each on 16 vCPUs (AMD EPYC).", "searches for saddles and their ends with a learned potential, and not DFT (87 atoms): 25 s on one shared H100.", "rev-vdW-DF2 force constants of an adsorbate by finite differences in our DFT code (87 atoms): 194 s on 16 vCPUs (Intel Xeon)."]}